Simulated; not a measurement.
{"formula": "Sr2CaMoO6", "space_group": "P2_1/c", "property": "surface energy and band edges", "of": {"face": "(1 0 -1)", "termination": "O, with O at 0.28 Å and O at 0.86 Å beneath it as cut"}, "method": {"name": "r²SCAN on a slab, with HSE06 for the band edges that are marked so", "program": "dft", "known_error": "In our tests on ten faces, ionisation energies were on average 0.4 eV off in HSE06 and 0.8 in r²SCAN, and up to 1.1 and 1.7 too low (MgO), and seven faces' affinities 0.3 and 0.4 eV off on average, and up to 0.9 and 1.2; the surface energy is untested."}, "notes": ["The band edges are the crystal's own, and leave out the face's states in the gap.", "The cut breaks 12.5 Sr–O (2.50 to 2.78 Å), 4.2 Ca–O (2.31 Å) and 4.2 Mo–O (1.92 Å) bonds per nm², for the two new faces together.", "The slab is bare and stoichiometric. A learned potential (PET-OMat) chose its cut and starting positions, from which r²SCAN relaxed it, with its middle held. A reconstruction may have been missed.", "The remaining notes are on the crystal's structure and ground state.", "The gap in r²SCAN is typically 20 to 30% too narrow, by our tests."], "caution": "Some of these results are doubtful; see the notes after them.", "structure": {"cell": {"a": 5.749, "b": 5.871, "c": 9.979, "beta": 124.98}, "sites": [["Sr", "4e", 0.2583, 0.044, 0.7486], ["Ca", "2a", 0, 0, 0], ["Mo", "2d", 0.5, 0, 0.5], ["O", "4e", 0.191, 0.0268, 0.2733], ["O", "4e", 0.2714, 0.687, 0.04], ["O", "4e", 0.3644, 0.2322, 0.0475]], "relaxed_in": "r²SCAN", "starting_structure": "a measured one from the Crystallography Open Database", "slab": {"atoms": 60, "thickness_A": 17.2, "surface_cell": {"a": 5.87, "b": 8.18, "gamma": 90.0}}}, "values": {"surface_energy_J_per_m2": 1.08, "ionisation_energy_eV": 6.3, "electron_affinity_eV": 3.52, "ionisation_energy_hse06_eV": 7.06, "electron_affinity_hse06_eV": 3.27, "gap_at_face_eV": 1.75, "filled_surface_states_above_valence_top_eV": 1.02, "tensile_surface_stress_averaged_over_directions_N_per_m": 1.3, "outer_atoms_move_out_from_slab_middle_A": {"O": -0.32}}, "ground_state": {"method": "r²SCAN", "program": "dft", "energy_above_hull_meV_per_atom": 0, "magnetic_order": "none"}, "notes_on_the_results": {"notes": ["The surface stress isn't converged with thickness: a thinner slab gives 1.5 N/m."]}, "run_times": {"this_property": ["The learned potential PET-OMat, first guess at the structure, which DFT may not use (20 atoms): 7 s on 4 vCPUs (AMD EPYC).", "The learned potential PET-OMat, screening and relaxations of candidate slabs, 4 runs (at most 128 atoms): from 2.0 min (1 face) to 9.0 min (14 faces) on 16 vCPUs, summing to 16 min.", "r²SCAN single point, 6 runs (cell with vacuum): from 18 s (40 atoms, 9 k-points) to 48 s (60 atoms, 16 k-points) on 16 vCPUs (AMD EPYC), summing to 3.1 min.", "r²SCAN single point, 2 runs (40 atoms, 6 k-points, cell with vacuum): 35 to 39 s each on 4 vCPUs (AMD EPYC).", "r²SCAN single point, 5 runs: from 19 s (20 atoms, 60 k-points) to 3.3 min (40 atoms, 12 k-points, cell with vacuum) on 4 vCPUs, summing to 7.2 min.", "r²SCAN relaxation in a fixed cell (40 atoms, 9 k-points, cell with vacuum, 10 steps): 57 s on 16 vCPUs (AMD EPYC).", "r²SCAN relaxation in a fixed cell (40 atoms, 6 k-points, cell with vacuum, 8 steps): 59 s on 4 vCPUs (Intel Xeon 6975P-C).", "r²SCAN relaxation in a fixed cell, 4 runs (cell with vacuum): from 25 s (40 atoms, 6 k-points, 8 steps) to 42 s (60 atoms, 9 k-points, 8 steps) on 16 vCPUs (AMD EPYC), summing to 2.4 min.", "r²SCAN single point with band energies, 3 runs (60 atoms, cell with vacuum): from 64 s (12 k-points, bands at 22 k-points) to 2.1 min (16 k-points, bands at 38 k-points) on 16 vCPUs (AMD EPYC), summing to 4.5 min.", "r²SCAN single point with band energies, 2 runs (20 atoms, bands at 1 k-point): 8 s (30 k-points) and 11 s (36 k-points) on 4 vCPUs (AMD EPYC).", "HSE06 single point with band energies (20 atoms, 36 k-points, bands at 6 k-points): 27 s on 16 vCPUs (AMD EPYC).", "HSE06 single point, 3 runs (40 atoms, cell with vacuum): from 55 s to 88 s (both of those: 6 k-points) on 16 vCPUs (AMD EPYC), summing to 3.5 min.", "Together these used 8.9 vCPU-hours.", "These runs were for 3 cuts of its faces together."]}}